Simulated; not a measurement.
{"formula": "Ta4AlC3", "space_group": "P6_3/mmc", "property": "electric field gradients and quadrupole couplings", "method": {"name": "r²SCAN", "program": "dft", "known_error": "In our tests on 74 crystals, 83 quadrupole couplings of various elements lay typically 10% from the measured ones, and within 25% four times in five, though small ones can be far off."}, "notes": ["The gradients are for atoms at rest. Vzz is the tensor's principal value of largest size. A coupling is the size of eQVzz/h, for the isotope's tabulated quadrupole moment Q (Stone, IAEA, INDC(NDS)-0833, 2021). A site's number counts its element's sites in the structure's order.", "Spin–orbit coupling is left out, which can move the gradients at and beside Ta. In our tests it moved some heavy elements' by next to nothing, and Bi's in Bi₂Se₃ by over half.", "The remaining notes are on the crystal's structure and ground state.", "A crystal with this formula and space group has been made, but this one began from another, predicted structure, and needn't have the same arrangement of atoms."], "values": {"sites": {"Ta1": {"Vzz_1e21_V_per_m2": -2.54, "asymmetry": 0.0, "isotope": "181Ta", "quadrupole_coupling_size_MHz": 195, "highest_NQR_line_MHz": 41.8}, "Ta2": {"Vzz_1e21_V_per_m2": 13.5, "asymmetry": 0.0, "isotope": "181Ta", "quadrupole_coupling_size_MHz": 1033, "highest_NQR_line_MHz": 221}, "Al": {"Vzz_1e21_V_per_m2": -3.89, "asymmetry": 0.0, "Vzz_axis": "along c", "isotope": "27Al", "quadrupole_coupling_size_MHz": 13.8, "highest_NQR_line_MHz": 4.13}, "C1": {"Vzz_1e21_V_per_m2": -0.15, "asymmetry": 0.0}, "C2": {"Vzz_1e21_V_per_m2": 0.26, "asymmetry": 0.0}}}, "structure": {"cell": {"a": 3.089, "c": 24.616}, "sites": [["Ta", "4f", "1/3", "2/3", 0.0547], ["Ta", "4f", "1/3", "2/3", 0.6593], ["Al", "2c", "1/3", "2/3", 0.25], ["C", "2a", 0, 0, 0], ["C", "4e", 0, 0, 0.1104]], "relaxed_in": "r²SCAN", "starting_structure": "a calculated one from the Open Quantum Materials Database"}, "ground_state": {"method": "r²SCAN", "program": "dft", "energy_above_hull_meV_per_atom": 76, "magnetic_order": "none"}, "notes_on_the_results": {"notes": ["By Löwdin's projections, Al's p orbital along the axis of Vzz holds 0.98 electrons, and the two across it 0.68 each on average. These counts move charge from anions to cations, so they compare only between sites with like neighbours, and to about 0.03 electron. In our tests such counts followed large changes of a gradient, but not always those of about 10%.", "At Ta1, Ta2, C1 and C2, a coarser mesh of k-points may change the gradient by up to a quarter, or by 0.04 × 10²¹ V/m² where it is small.", "The remaining notes are on the crystal's structure and ground state.", "Another structure of this formula, a measured one (COD 4307746) in space group P6_3/mmc too but with its atoms arranged differently, lies 73 meV per atom below the crystal."]}, "run_times": {"this_property": ["r²SCAN single point with electric field gradients (16 atoms, 1,323 k-points): 7 s on 16 vCPUs (AMD EPYC).", "r²SCAN single point with electric field gradients (16 atoms, 512 k-points): 15 s on 4 vCPUs (AMD EPYC).", "r²SCAN single point (16 atoms, 512 k-points): 19 s on 4 vCPUs (AMD EPYC).", "Together these used 4.1 vCPU-minutes."]}}